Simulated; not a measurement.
{"formula": "NaBe2(BO3)F2", "space_group": "C2", "property": "spontaneous polarisation and its reversal", "method": {"name": "r²SCAN, by the Berry phase along a path from a relaxed non-polar structure, at 0 K", "program": "The DFT code, with our own scripts for that structure, the path, the branch and the barrier", "known_error": "In our tests on 22 ferroelectric phases, the polarisation at 0 K was typically 28% from the one measured at finite temperature and usually too high, by half or more in all five with barriers under 5 meV per atom. At worst it was 6.6 times the measured one in SrBi₂Ta₂O₉ and 3.5 times in Sn₂P₂S₆, or 1.9 and 2.3 times other published values, which we took up only after seeing those misses. No measurement tests the barrier or the field."}, "notes": ["The reference was relaxed with its symmetry held, and is given with its own axes, origin and order of sites.", "Of six far references that were found, DFT was given only the two that a learned potential, PET-OMat, chose after relaxing each itself. No value here is the potential's.", "References were sought only in the crystal's primitive cell. An antipolar order that needs a larger cell wasn't tried, and could lie far lower, even below the crystal.", "The remaining notes are on the crystal's structure and ground state.", "The gap in r²SCAN is typically 20 to 30% too narrow, by our tests."], "caution": "Some of these results are doubtful; see the notes after them.", "structure": {"cell": {"a": 12.523, "b": 8.674, "c": 7.582, "beta": 113.76}, "sites": [["Na", "2a", 0, 0, 0], ["Na", "2a", 0, 0.3972, 0], ["Na", "2b", 0, 0.263, 0.5], ["Na", "2b", 0, 0.8555, 0.5], ["Be", "4c", 0.1805, 0.4866, 0.7985], ["Be", "4c", 0.188, 0.7652, 0.3004], ["Be", "4c", 0.2163, 0.0172, 0.8048], ["Be", "4c", 0.2237, 0.2348, 0.3047], ["B", "4c", 0.2104, 0.7539, 0.9749], ["B", "4c", 0.2258, 0.4958, 0.4844], ["O", "4c", 0.1993, 0.6751, 0.8118], ["O", "4c", 0.2048, 0.6739, 0.1268], ["O", "4c", 0.2205, 0.4139, 0.6354], ["O", "4c", 0.2244, 0.6529, 0.4859], ["O", "4c", 0.2328, 0.9099, 0.991], ["O", "4c", 0.2381, 0.4198, 0.3351], ["F", "4c", 0.0543, 0.4416, 0.7532], ["F", "4c", 0.0642, 0.8259, 0.247], ["F", "4c", 0.0888, 0.0594, 0.6938], ["F", "4c", 0.0963, 0.196, 0.1872]], "relaxed_in": "r²SCAN", "starting_structure": "a measured one from the Crystallography Open Database"}, "values": {"spontaneous_polarisation_μC_per_cm2": null, "switching_barrier_upper_bound_meV_per_atom": 219, "polar_well_depth_upper_bound_meV_per_atom": 45.6, "ideal_switching_field_upper_bound_MV_per_cm": null, "polarisation_by_this_route_μC_per_cm2": 0, "reference_band_gap_eV": 6.46, "reference_energy_above_the_crystal_meV_per_atom": 138, "reference_structure": {"space_group": "C2/c", "cell": {"a": 12.557, "b": 8.046, "c": 8.368, "beta": 116.71}, "sites": [["Na", "4e", 0, 0.1115, 0.25], ["Na", "4e", 0, 0.6482, 0.25], ["Be", "8f", 0.1831, 0.3542, 0.4791], ["Be", "8f", 0.2068, 0.1317, 0.0269], ["B", "8f", 0.2197, 0.3411, 0.26], ["O", "8f", 0.2003, 0.2025, 0.3433], ["O", "8f", 0.2129, 0.4829, 0.3493], ["O", "8f", 0.2389, 0.3224, 0.1158], ["F", "8f", 0.0623, 0.3582, 0.4671], ["F", "8f", 0.075, 0.1062, 0.9347]]}}, "ground_state": {"method": "r²SCAN", "program": "dft", "energy_above_hull_meV_per_atom": 6, "magnetic_order": "none"}, "notes_on_the_results": {"notes": ["The polarisation is given as this route's and not as the crystal's, since another route gives a different one, and might be the easier if the paths were relaxed.", "The polarisation by this route is under 0.3 μC/cm², which the calculation doesn't resolve, and is given as 0. The polarisation by this route is the change from the reference, a non-polar structure halfway to the reversed crystal, on the one branch that the Berry phase follows over 7 points of a path from there to the crystal, which are interpolated and not relaxed. It is the charge that this route carries, and one that moves other atoms, or turns whole molecules, can give another size or the opposite sign.", "The path has a hump, 50% of the way from the crystal to the reference. It may be far smaller or absent on a better path, and another route could be easier. Without the hump, the barrier would be the reference's own height.", "No switching field is given, since the polarisation is under 1 μC/cm².", "The path has a gap at every point that was calculated.", "Another reference, in space group P-1, lies 330 meV per atom above the crystal. Its unrelaxed path's barrier is 330 meV per atom. By that route the polarisation would be 37.0 μC/cm² along −b, since other atoms end in other places, and so more or less charge is carried across the crystal.", "Another reference, in space group P-1, lies 247 meV per atom above the crystal. Its unrelaxed path's barrier is 340 meV per atom. By that route the polarisation would be 37.0 μC/cm² along −b, since other atoms end in other places, and so more or less charge is carried across the crystal.", "Another reference, in space group C2/m, lies 349 meV per atom above the crystal. Its unrelaxed path's barrier is 349 meV per atom. By that route the polarisation would be 73.6 μC/cm² along +b, since other atoms end in other places, and so more or less charge is carried across the crystal.", "Another reference, in space group C2/c, lies 45.6 meV per atom above the crystal, so the polar well is at most that deep. Its unrelaxed path's barrier is 349 meV per atom. By that route the polarisation would be 73.6 μC/cm² along +b, since other atoms end in other places, and so more or less charge is carried across the crystal.", "The search went on to far references, which take a large shear, or a shift of over 1.2 Å for some atom or 0.56 Å as a root mean square. Their paths' values are printed only for comparison, since a real crystal may well not switch by so long a route.", "A far one, in space group C222, lies 434 meV per atom above the crystal. Its unrelaxed path's barrier is 434 meV per atom, and it carries 18.3 μC/cm².", "A far one, in space group C2/c, lies 45.6 meV per atom above the crystal. Its unrelaxed path's barrier is 574 meV per atom, and it carries 0.1 μC/cm²."]}, "run_times": {"this_property": ["r²SCAN relaxation, 12 runs (36 atoms): from 9 s (3×3×3 k-mesh, 2 steps) to 48 s (3×3×3 k-mesh, 13 steps) on 16 vCPUs (Intel Xeon), summing to 4.6 min.", "r²SCAN single point, 8 runs (36 atoms): from 17 s (100 k-points) to 28 s (105 k-points) on 16 vCPUs, summing to 3.2 min.", "r²SCAN single point with band energies, 14 runs (36 atoms): from 5 s (24 k-points, bands at 10 k-points) to 37 s (3×3×3 k-mesh, bands at 125 k-points) on 16 vCPUs, summing to 3.6 min.", "r²SCAN single point with Berry-phase polarisation, 52 runs (36 atoms, 4×4×4 k-mesh): 9 to 40 s each on 16 vCPUs, summing to 18 min.", "The learned potential PET-OMat, screening of polarisation-switching paths (36 atoms, 6 paths): 63 s on 4 vCPUs (AMD EPYC).", "Together these used 7.9 vCPU-hours."]}}